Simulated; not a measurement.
{"film": "Ru", "face": "Ru(10-15)", "precursor": "Ru(tmm)(CO)3", "co_reactants": ["NH3"], "abbreviations": {"tmm": "trimethylenemethane, C4H6"}, "about": "A calculated cycle of thermal atomic layer deposition (ALD), in growth on one face of the film itself, so it says nothing of nucleation on another material. Its values are calculated, and use a measurement only where they say so. The precursor and the process may never have been tried, and volatility wasn't calculated. * marks an adsorbed species, (g) a gas and (s) a solid. Formulas show which atoms are joined, and no multiple bonds.", "caveat": "In rev-vdW-DF2's tests of this slab with Cl, CO and an adatom, a finer k-mesh than the energies' moved an energy of adsorption by up to 0.01 eV (0.6%), a wider cell (where the site was the same) by 0.01 eV (0.6%), and more held layers by 0.13 eV (7.0%), where the percentages are of those energies' mean size.", "series": ["Thermal ALD on Ru(10-15) with NH3, in which the metal's precursor changes", "Thermal ALD on Ru(10-15) from Ru(tmm)(CO)3, in which the co-reactant changes", "Thermal ALD from Ru(tmm)(CO)3 and NH3, in which the film or its face changes"], "conditions": "Ru(tmm)(CO)3 at 10 Pa for 2 s, then NH3 at 100 Pa for 10 s, each followed by 5 s in vacuum.", "method": {"slab": "The slab was cut from the crystal at rev-vdW-DF2's lattice (a = 2.711, c = 4.276 Å), and is 7.2 Å thick, with its lowest 50% of atoms held. It has narrow (0001) terraces, between steps of both close-packed sorts.", "dft": "Plane-wave PAW DFT in our DFT code. Each adsorbed fragment and each step was calculated alone on a slab about 11 to 14 Å wide. Learned potentials proposed poses and paths, and rev-vdW-DF2 gave the structures and the adsorbates' harmonic vibrations. r²SCAN+rVV10, optB88-vdW and RPBE are single points on those. optB88-vdW is close kin to rev-vdW-DF2, so their agreement shows little. RPBE has no dispersion, and can leave a molecule unbound on those structures, which acts as a false barrier to its landing, so its kinetics means little for bulky precursors.", "network": "The steps were listed by rule: the loss of each ligand, the scissions of small fragments, chosen transfers of H and of ligands, and the ways to volatile products. A step outside that list may be faster. A metal complex or silane that any of our cycles doses is taken only in the pose in which it lands, even where a step makes it on the face. Some have a form that is lower by 0.2 to about 2 eV, so such a step can be far too slow. A larger ligand breaks down only by the one or two routes that a rough search with the learned potential PET-MAD found easiest, and takes H in one order. That choice matters: for one Ru precursor, adding other cycles' carbon fragments cut the growth 7 to 600 times, and the precursor's own deposition thousands of times.", "rates": "Harmonic transition-state theory, on the adsorbates' own modes less a saddle's lowest, with those under 50 cm⁻¹ raised to that, and ideal gases with their full entropy. There's no tunnelling, and equivalent paths count once. Diffusion and a molecule's landing in its adsorbed state are assumed to have no barrier. An atom joins or leaves a solid, with no barrier, as a bare adatom. On a flat face a lone one usually lies well above the solid, so the last ligand may leave more easily at a real step or island. A metal atom can also do so with one of the face's O, as at a kink, and in a further run with one halogen. Either can give etching, which may or may not be real. Where DFT's layers of a compound film's own elements, or of Al or Zn, gather into islands, atoms also pass straight between those and the solids, which can speed etching as well as growth, though a step's values are a lone adatom's. Other atoms first have to leave theirs.", "simulation": "Our own mean-field rate equations, with 15 sites a nm² and nothing fitted to measurements, ran from the clean face for up to 100 cycles. Residues can go on building up for thousands, so even a growth that isn't marked as still changing may later fall, or stop. By-products never return, one with a metal, Si or B but no C or H leaves no faster than its vapour pressure in that functional allows (where it isn't also a reactant, and the calculated solids and 100 Pa of O2 can make it up; RPBE's is often many powers of ten above the others', and can give false etching), and the face keeps its structure. In a cycle, residues stay on top and block the face, and a solid that their chemical potentials favour is only noted. The precursor was also run by itself, on the steps that all its cycles on this face share, and once more with its metal's carbides, nitrides, oxides and phosphides free to grow and one atomic layer of the film within reach. Any carbon of its own can also become graphite, with no barrier, in a third such run, and in no other. In those three its own O, and its N except on a nitride, are crowded as its other fragments are. No other solid has a surface of its own, so the model can miss the growth of an oxide that ends a real window. The cycles ended sooner only where they repeated exactly, or were very slow to integrate. Any others are marked as still changing if their deposit varied by over 5% plus 0.005 atoms a nm² in the last 30, unless they swing. A swing's mean can depend on the time steps. Bare foreign adatoms that are under 1e-20 a site name no solid, unless the face also holds islands of them, or bare carbon chains.", "crowding": "A fragment's binding weakens as in DFT's layers of it, or of one with the same two or more atoms other than H, and steeply beyond the densest, which a small cell can make too sharp for a large ligand. Any other, and NH3, is raised by the layer's spreading pressure times its van der Waals footprint, and if it's volatile by at most its binding. Any attraction in DFT's layers is left out, unless single atoms gather into islands. A gas with a calculated vapour pressure counts as volatile above 1e-4 Pa, a sharp switch that can itself start or stop the growth. Only this cycle's own layers lend their curves, so another cycle on this face may crowd the same fragment differently. A molecule that may lie on top of the layer takes almost no room, so one that evaporates slowly can pile up past a layer. A metal complex's saddle is raised as its reactants are, and any other by the mean of its two sides. There are no hydrogen bonds between unlike species, so NH3 and H2O are hindered too much. In 5678 of our rev-vdW-DF2 calculations of a fragment or a saddle in a layer of another, made after this rule was chosen, the mean rise was 0.52 eV, and 0.80 eV by this rule, whose mean error was 0.50 eV (77% of the rises' mean size). 40% of those layers were of O, CO, Cl or F, and 75% on pure metals. A full layer can jam, since a step's products need their whole size in it, which can give a false lack of growth. Growth can be very sensitive to those sizes: making one residue 7% smaller cut one cycle's a hundredfold, and giving fragments that differ only in H their own sizes, in place of one, moved some onsets by over 200 K, in several functionals alike. The model also assumes that H crowds only H, that bare metal atoms crowd only each other, that a co-reactant's own O, N, halogen, Si, B, Al or Zn species crowd only each other (but for O beside a halide or oxide precursor), and that all the rest crowd each other. In DFT's layers those groups do crowd each other. The assumption stands in for a real layer's defects and for reactions on top of it, so the groups' amounts can add up to more than a real face holds. One further run has a single group. Where a layer was calculated in two cells, and its lone fragment binds more strongly in the wider one than in the narrower, that gain is left out, as is any smaller repulsion."}, "checks_against_measurements": ["This model missed our pass mark against published processes (70% of each outcome right, and temperatures within 50 K, better than guessing their median and 75% in order). So did an earlier version, whose cases guided its changes. It ran at its own doses, on flat faces, and is fitted to no case, but wasn't built blind to any. Growth counted, self-limited or not, at any temperature that the paper tried, unless one foreign solid stayed favoured. The figures are rev-vdW-DF2's. Its new cases are too few for a pass. Of 6 processes that grew the metal, it grew it in 3, but all of those are just old cases with one more dose. In 6 that grew an oxide or a nitride, it grew no metal, but nothing else either. For 7 precursors, its temperatures of decomposition were a mean 219 K from the published ones (42% of the absolute temperature; +162 K with its sign), or 120 K (23%; +40 K) if their carbon can become graphite, against 85 K for guessing their median. Many of the published ones are only upper bounds, and one is disputed. On the old cases, which are no test of the changes, it grew the metal in 19 of the 24 that did (RPBE in 4, and rev-vdW-DF2 in 2 if every adsorbate crowds every other), and wrongly in 3 of the 11 that didn't. It was off by 78 K (16%; +58 K) in 18 lowest reported temperatures of growth, against 47 K for guessing, and by 267 K (50%; +255 K) in 8 of decomposition, or 126 K (24%; +37 K) with graphite, against 86 K. Temperatures outside 50 to 650 °C count as those ends, and without graphite 9 of the 15 precursors didn't decompose below 650 °C. Most of the processes that grew the metal burn the ligands of Ru, Rh or Ir, and none confirms the model's growth from a chloride, or of a silicide or an aluminide.", "Against the tabulated enthalpies of 26 whole reactions of 12 precursors (halides, carbonyls and RuO₄), for each molecule of precursor, the mean absolute error was 1.57 eV (47% of the mean size) in rev-vdW-DF2, 1.59 (47%) in r²SCAN+rVV10, 1.94 (57%) in optB88-vdW and 1.76 (52%) in RPBE. Every one was too far uphill in every method, so the methods' spread doesn't show this error. VASP repeated three of them in all but RPBE, and was a further 0.05 to 0.36 eV uphill (2% to 13% of the error). In rev-vdW-DF2, 93 differences between them of over 0.3 eV (5.1 on average) were 15% off, and 95% had the right sign. So rev-vdW-DF2 missed our pass mark (0.5 eV and 15%). For 3 that burn two precursors' ligands, the mean absolute error was 5.53 eV (8.9% of the mean size) in rev-vdW-DF2, 4.46 (7.1%) in r²SCAN+rVV10, 5.67 (9.1%) in optB88-vdW and 4.88 (7.8%) in RPBE. So rev-vdW-DF2 missed our pass mark (the same).", "Against 15 barriers of small molecules on Ru, Rh, Ir and NiAl, derived from measurements (three are those of functionals that match molecular beams, one of them RPBE), the mean absolute error was 0.41 eV (46% of the mean size) in rev-vdW-DF2, 0.50 (55%) in r²SCAN+rVV10, 0.35 (39%) in optB88-vdW and 0.16 (18%) in RPBE. On average rev-vdW-DF2 put the 7 from the gas 0.56 eV (77%) too low, the 5 splittings on the surface 0.29 eV (31%) too low and the 3 recombinations 0.28 eV (22%) too high. In rev-vdW-DF2, 29 differences between them of over 0.2 eV (0.87 on average) were 58% off, and 86% had the right sign. So rev-vdW-DF2 missed our pass mark (0.2 eV and 25%, with differences under 50% off and 85% right in sign). RPBE met it. Trends between faces are barely tested. No measured case had a halogen, a precursor or a large ligand, or was on Mo or a silicide.", "Against 9 binding energies of H, O and small molecules on Ru, Rh and Ir, derived from measurements, the mean absolute error was 0.33 eV (29% of the mean size) in rev-vdW-DF2, 0.49 (43%) in r²SCAN+rVV10, 0.33 (29%) in optB88-vdW and 0.29 (25%) in RPBE. In rev-vdW-DF2, all of them were too strong. RPBE's error is mostly that of NH₃ and two alkanes, which it binds too weakly or not at all. In rev-vdW-DF2, 7 differences between them of over 0.2 eV (0.61 on average) were 25% off, and 100% had the right sign. So rev-vdW-DF2 missed our pass mark (0.2 eV and 25%, with differences under 50% off and 85% right in sign). Trends between faces are barely tested. No measured case had a halogen, a precursor or a large ligand, or was on Mo or a compound."], "this_network": {"fragments": 73, "steps": {"with a saddle": 110, "with no saddle on their lowest proposed path": 1}, "layers": 17}, "how_steps_are_given": "Each functional's list is the reaction energy and the barrier (electronic, in eV), and log10 of the rate constant per second at 200, 300 and 400 °C. All are for the bare face, and count from reactants that lie apart, so crowding changes them. A rate is the constant times each reactant's coverage, and a landing's is for one site at its dose's pressure. The bonds and the prefactor are rev-vdW-DF2's, and the prefactor goes with the electronic barrier at 300 °C. The lists of fastest steps rank only scissions, chosen transfers and desorption, and not additions or most other reverse steps, which may be faster.", "cycle": {"simulation": "rev-vdW-DF2's at 475 °C", "outcome": "self-limited growth, with solid C favoured", "its last cycle's balance for each Ru atom, to two figures, without traces but with side reactions, which an endless supply of gas can make huge": "Ru(tmm)(CO)3(g) + 2.8e+06 NH3(g) → Ru(s) + 0.083 C2H2(g) + 3.8 HCN(g) + 3 CO(g) + 4.2e+06 H2(g) + 1.4e+06 N2(g)", "route": "One closed route along that cycle's net flows, for one unit of Ru. Others run beside it, so its net reaction needn't be the balance.", "net": {"reaction": "Ru(tmm)(CO)3(g) + 4 NH3(g) → Ru(s) + 4 HCN(g) + 3 CO(g) + 7 H2(g)", "electronic energy, and free energy at 200, 300 and 400 °C with each gas at 1 bar, in eV": {"rev-vdW-DF2": [10.83, 3.24, 2.02, 0.79], "r²SCAN+rVV10": [12.01, 4.43, 3.21, 1.98], "optB88-vdW": [10.34, 2.76, 1.54, 0.31], "RPBE": [10.16, 2.57, 1.35, 0.12]}, "agreement": "The functionals agree on the sign at 300 °C, where they differ by up to 1.86 eV, or 92% of its mean size.", "by_other_methods": {"about": "Enthalpy at 298 K, partly from measurement. The gases and the solid's free atoms are in each method, in Gaussians, with rev-vdW-DF2's vibrations. The atoms condense by their elements' measured enthalpies of sublimation (CRC Handbook, 2000), and a compound forms from its elements in rev-vdW-DF2. It has no spin–orbit coupling, whose lowering of a heavy atom would put deposition further downhill. No rate or simulation uses it. Against the tabulated enthalpies of 12 reductions of gaseous halides and oxides by H₂, the mean absolute error was 0.46 eV (20% of the mean size) in ωB97M-V, 0.55 (23%) in ωB97M(2) and 0.35 (15%) in CCSD(T). So ωB97M-V missed our pass mark (0.5 eV and 15%). On the 26 reactions by which the slabs' methods were checked, the mean absolute error was 0.72 eV (21% of the mean size) in ωB97M-V, 0.85 (25%) in ωB97M(2) and 0.32 (9.4%) in CCSD(T). On the 3 that burn ligands, the mean absolute error was 1.68 eV (2.7% of the mean size) in ωB97M-V, 1.68 (2.7%) in ωB97M(2) and 0.32 (2.1%) in CCSD(T) (on the 1 that gave a value). No scored case had Rh or Ir.", "enthalpy_at_25_°C_eV": {"CCSD(T)": 7.98, "ωB97M-V": 8.01, "ωB97M(2)": 8.58}}}, "doses": [{"dose": "Ru(tmm)(CO)3", "sum": "Ru(tmm)(CO)3(g) → Ru(s) + 3 CO(g) + 3 H2(g) + 2 C2*", "steps": [{"step": "Ru(tmm)(CO)3(g) → Ru(tmm)(CO)3*", "rev-vdW-DF2": [-4.77, 0.0, 3.7, 3.7, 3.6], "r²SCAN+rVV10": [-5.42, 0.0, 3.7, 3.7, 3.6], "optB88-vdW": [-4.58, 0.0, 3.7, 3.7, 3.6], "RPBE": [-2.24, 0.0, 3.7, 3.7, 3.6]}, {"step": "Ru(tmm)(CO)3* → Ru(CH2C(CH)CH2)(CO)3* + H*", "rev-vdW-DF2": [-0.66, 7.5, 8.6, 9.3], "r²SCAN+rVV10": [-0.69, 0.73, 7.3, 8.4, 9.2], "optB88-vdW": [-0.62, 0.83, 6.3, 7.5, 8.5], "RPBE": [-0.69, 0.84, 6.1, 7.4, 8.3], "bonds_at_the_saddle": "C–H 1.57 Å", "log10_prefactor": 14.8}, {"step": "Ru(CH2C(CH)CH2)(CO)3* → Ru(CO)3* + CH2C(CH)CH2*", "rev-vdW-DF2": [-0.48, 0.42, 8.8, 9.4, 9.9], "r²SCAN+rVV10": [-0.61, 0.36, 9.4, 10.0, 10.4], "optB88-vdW": [-0.38, 0.48, 8.2, 9.0, 9.5], "RPBE": [-0.42, 0.58, 7.1, 8.1, 8.8], "bonds_at_the_saddle": "Ru–C 2.71 Å", "log10_prefactor": 13.2}, {"step": "Ru(CO)3* → Ru(CO)2* + CO*", "rev-vdW-DF2": [-0.32, 0.03, 12.9, 13.0, 13.0], "r²SCAN+rVV10": [-0.32, 0.05, 12.7, 12.8, 12.9], "optB88-vdW": [-0.2, 0.03, 13.0, 13.0, 13.1], "RPBE": [-0.12, 0.01, 13.0, 13.1, 13.1], "bonds_at_the_saddle": "Ru–C 2.19 Å", "log10_prefactor": 13.3}, {"step": "CH2C(CH)CH2* → CH2C(C)CH2* + H*", "rev-vdW-DF2": [-0.76, 0.03, 13.0, 13.1, 13.1], "r²SCAN+rVV10": [-0.81, 0.02, 13.0, 13.1, 13.1], "optB88-vdW": [-0.8, 0.03, 13.0, 13.1, 13.1], "RPBE": [-0.77, 0.04, 13.0, 13.1, 13.1], "bonds_at_the_saddle": "C–H 1.45 Å", "log10_prefactor": 13.3}, {"step": "CH2C(C)CH2* → CH2C(C)CH* + H*", "rev-vdW-DF2": [0.58, 1.2, 1.8, 3.8, 5.3], "r²SCAN+rVV10": [0.55, 1.24, 1.4, 3.5, 5.0], "optB88-vdW": [0.63, 1.28, 1.0, 3.2, 4.7], "RPBE": [0.62, 1.26, 1.2, 3.3, 4.8], "bonds_at_the_saddle": "C–H 1.63 Å", "log10_prefactor": 14.4}, {"step": "CH2C(C)CH* → CH2C(C)C* + H*", "rev-vdW-DF2": [-0.11, 0.54, 9.0, 9.8, 10.3], "r²SCAN+rVV10": [-0.21, 0.5, 9.4, 10.1, 10.6], "optB88-vdW": [-0.01, 0.66, 7.7, 8.7, 9.4], "RPBE": [0.01, 0.69, 7.4, 8.5, 9.2], "bonds_at_the_saddle": "C–H 1.65 Å", "log10_prefactor": 14.5}, {"step": "Ru(CO)2* → Ru(CO)* + CO*", "rev-vdW-DF2": [-0.23, 0.05, 11.8, 12.0, 12.0], "r²SCAN+rVV10": [-0.3, 0.03, 12.1, 12.2, 12.2], "optB88-vdW": [-0.16, 0.02, 12.1, 12.2, 12.2], "RPBE": [0.05, 0.05, 11.8, 11.9, 12.0], "bonds_at_the_saddle": "Ru–C 2.24 Å", "log10_prefactor": 12.4}, {"step": "CH2C(C)C* → CHC(C)C* + H*", "rev-vdW-DF2": [0.63, 1.08, 3.4, 5.1, 6.3], "r²SCAN+rVV10": [0.61, 1.11, 3.1, 4.9, 6.1], "optB88-vdW": [0.7, 1.19, 2.2, 4.2, 5.5], "RPBE": [0.7, 1.22, 2.0, 4.0, 5.3], "bonds_at_the_saddle": "C–H 1.72 Å", "log10_prefactor": 14.7}, {"step": "CHC(C)C* → CHCC* + C*", "rev-vdW-DF2": [-1.18, 0.61, 7.2, 8.3, 9.1], "r²SCAN+rVV10": [-1.29, 0.68, 6.5, 7.8, 8.6], "optB88-vdW": [-1.16, 0.69, 6.4, 7.6, 8.5], "RPBE": [-1.2, 0.67, 6.6, 7.8, 8.6], "bonds_at_the_saddle": "C–C 1.91 Å", "log10_prefactor": 13.7}, {"step": "CHCC* → CCC* + H*", "rev-vdW-DF2": [0.32, 1.21, 1.6, 3.7, 5.1], "r²SCAN+rVV10": [0.29, 1.21, 1.6, 3.7, 5.1], "optB88-vdW": [0.36, 1.29, 0.8, 3.0, 4.5], "RPBE": [0.42, 1.33, 0.3, 2.6, 4.2], "bonds_at_the_saddle": "C–H 1.57 Å", "log10_prefactor": 14.3}, {"step": "Ru(CO)* → Ru* + CO*", "rev-vdW-DF2": [-0.05, 0.19, 10.5, 10.8, 11.1], "r²SCAN+rVV10": [-0.1, 0.19, 10.5, 10.8, 11.1], "optB88-vdW": [-0.01, 0.19, 10.5, 10.9, 11.1], "RPBE": [0.27, 0.27, 9.6, 10.1, 10.5], "bonds_at_the_saddle": "Ru–O 2.94 Å", "log10_prefactor": 12.5}, {"step": "CCC* → C2* + C*", "rev-vdW-DF2": [-0.92, 0.94, 3.4, 5.1, 6.3], "r²SCAN+rVV10": [-1.08, 0.9, 3.9, 5.5, 6.6], "optB88-vdW": [-0.82, 1.04, 2.4, 4.2, 5.5], "RPBE": [-0.85, 1.0, 2.8, 4.6, 5.9], "bonds_at_the_saddle": "C–C 1.91 Å", "log10_prefactor": 13.4}, {"step": "CO* → CO(g)", "times": "3", "rev-vdW-DF2": [2.17, 2.17, -6.0, -2.1, 0.7], "r²SCAN+rVV10": [2.4, 2.4, -8.5, -4.1, -1.1], "optB88-vdW": [2.03, 2.03, -4.6, -0.9, 1.7], "RPBE": [1.42, 1.42, 2.0, 4.5, 6.3], "log10_prefactor": 17.0}, {"step": "2 C* → C2*", "rev-vdW-DF2": [-0.15, 1.61, -4.4, -1.4, 0.7], "r²SCAN+rVV10": [-0.09, 1.7, -5.4, -2.3, 0.0], "optB88-vdW": [-0.25, 1.46, -2.9, -0.1, 1.8], "RPBE": [-0.17, 1.54, -3.7, -0.8, 1.2], "bonds_at_the_saddle": "C–C 2.25 Å", "log10_prefactor": 12.7}, {"step": "2 H* → H2*, with no saddle by assumption", "times": "3", "note": "Many starts of H2* fell apart as they relaxed on the learned potential PET-MAD, so the simulation lets it split and rejoin with no saddle, beside any path that has one. DFT didn't test that.", "reaction_energy_eV": {"rev-vdW-DF2": 0.68, "r²SCAN+rVV10": 0.75, "optB88-vdW": 0.67, "RPBE": 0.64}}, {"step": "H2* → H2(g)", "times": "3", "rev-vdW-DF2": [0.61, 0.61, 7.9, 9.0, 9.7], "r²SCAN+rVV10": [0.76, 0.76, 6.3, 7.6, 8.5], "optB88-vdW": [0.55, 0.55, 8.5, 9.5, 10.1], "RPBE": [0.41, 0.41, 10.0, 10.7, 11.1], "log10_prefactor": 14.3}, {"step": "Ru* → Ru(s)", "reaction_energy_eV": {"rev-vdW-DF2": -0.42, "r²SCAN+rVV10": -0.42, "optB88-vdW": -0.39, "RPBE": -0.36}}]}, {"dose": "NH3", "sum": "4 NH3(g) + 2 C2* → 4 HCN(g) + 4 H2(g)", "steps": [{"step": "NH3(g) → NH3*", "times": "4", "rev-vdW-DF2": [-1.35, 0.0, 5.3, 5.2, 5.2], "r²SCAN+rVV10": [-1.48, 0.0, 5.3, 5.2, 5.2], "optB88-vdW": [-1.33, 0.0, 5.3, 5.2, 5.2], "RPBE": [-0.85, 0.0, 5.3, 5.2, 5.2]}, {"step": "C2* → 2 C*", "times": "2", "rev-vdW-DF2": [0.15, 1.76, -5.7, -2.5, -0.2], "r²SCAN+rVV10": [0.09, 1.8, -6.2, -2.9, -0.6], "optB88-vdW": [0.25, 1.71, -5.2, -2.1, 0.1], "RPBE": [0.17, 1.71, -5.3, -2.1, 0.1], "bonds_at_the_saddle": "C–C 2.25 Å", "log10_prefactor": 12.9}, {"step": "NH3* → NH2* + H*", "times": "4", "rev-vdW-DF2": [-0.58, 0.84, 4.9, 6.2, 7.1], "r²SCAN+rVV10": [-0.64, 0.86, 4.7, 6.0, 6.9], "optB88-vdW": [-0.56, 0.89, 4.4, 5.8, 6.8], "RPBE": [-0.51, 0.94, 3.9, 5.3, 6.4], "bonds_at_the_saddle": "N–H 1.43 Å", "log10_prefactor": 13.6}, {"step": "NH2* → NH* + H*", "times": "4", "rev-vdW-DF2": [-0.06, 1.15, 3.1, 4.8, 6.1], "r²SCAN+rVV10": [-0.09, 1.19, 2.6, 4.5, 5.8], "optB88-vdW": [0.01, 1.24, 2.1, 4.0, 5.4], "RPBE": [0.1, 1.33, 1.1, 3.2, 4.7], "bonds_at_the_saddle": "N–H 1.51 Å", "log10_prefactor": 14.9}, {"step": "NH* → H* + N*", "times": "4", "rev-vdW-DF2": [-0.24, 1.06, 3.2, 5.0, 6.2], "r²SCAN+rVV10": [-0.35, 1.07, 3.2, 4.9, 6.2], "optB88-vdW": [-0.27, 1.06, 3.2, 4.9, 6.2], "RPBE": [-0.24, 1.09, 2.9, 4.7, 5.9], "bonds_at_the_saddle": "N–H 1.45 Å", "log10_prefactor": 14.3}, {"step": "C* + N* → CN*", "times": "4", "rev-vdW-DF2": [0.02, 1.43, -2.2, 0.5, 2.4], "r²SCAN+rVV10": [0.12, 1.58, -3.7, -0.8, 1.3], "optB88-vdW": [-0.02, 1.38, -1.6, 1.0, 2.8], "RPBE": [0.02, 1.41, -1.9, 0.7, 2.5], "bonds_at_the_saddle": "C–N 2.04 Å", "log10_prefactor": 13.1}, {"step": "CN* + H* → HCN*", "times": "4", "rev-vdW-DF2": [0.41, 0.75, 5.1, 6.5, 7.5], "r²SCAN+rVV10": [0.48, 0.79, 4.7, 6.2, 7.2], "optB88-vdW": [0.4, 0.78, 4.8, 6.2, 7.2], "RPBE": [0.46, 0.76, 5.0, 6.4, 7.4], "bonds_at_the_saddle": "C–H 1.50 Å", "log10_prefactor": 13.1}, {"step": "HCN* → HCN(g)", "times": "4", "rev-vdW-DF2": [2.68, 2.68, -11.1, -6.2, -2.7], "r²SCAN+rVV10": [2.94, 2.94, -13.8, -8.4, -4.7], "optB88-vdW": [2.5, 2.5, -9.2, -4.6, -1.4], "RPBE": [1.76, 1.76, -1.3, 1.9, 4.2], "log10_prefactor": 17.4}, {"step": "2 H* → H2*, with no saddle by assumption", "times": "4", "values": "as above"}, {"step": "H2* → H2(g)", "times": "4", "values": "as above"}]}]}, "competing_reactions": {"fastest_steps_of_each_reactant_and_ligand": {"Ru(tmm)(CO)3*": [{"step": "Ru(tmm)(CO)3* → Ru(CO)3* + tmm*", "note": "Its lowest proposed path had no saddle. Any further barrier is the height of a pose on that path over the lowest one.", "rev-vdW-DF2": [-0.83, 0.25, 12.3, 12.6, 12.9], "r²SCAN+rVV10": [-0.87, 0.26, 12.2, 12.6, 12.9], "optB88-vdW": [-0.87, 0.34, 11.3, 11.8, 12.2], "RPBE": [-1.05, 0.19, 12.9, 13.1, 13.1], "log10_prefactor": 14.8}, {"step": "Ru(tmm)(CO)3* → Ru(tmm)(CO)2* + CO*", "rev-vdW-DF2": [-1.01, 0.14, 11.5, 11.7, 11.9], "r²SCAN+rVV10": [-1.14, 0.13, 11.6, 11.8, 11.9], "optB88-vdW": [-0.92, 0.16, 11.4, 11.6, 11.7], "RPBE": [-0.73, 0.27, 10.2, 10.6, 10.9], "bonds_at_the_saddle": "Ru–O 2.39 Å", "log10_prefactor": 13.0}, {"step": "Ru(tmm)(CO)3* → Ru(CH2C(CH)CH2)(CO)3* + H*", "values": "as above"}, {"step": "Ru(tmm)(CO)3* → Ru(tmm)(CO)3(g)", "rev-vdW-DF2": [4.77, 4.77, -32.4, -23.5, -17.3], "r²SCAN+rVV10": [5.42, 5.42, -39.3, -29.2, -22.1], "optB88-vdW": [4.58, 4.58, -30.4, -21.8, -15.9], "RPBE": [2.24, 2.24, -5.4, -1.2, 1.7], "log10_prefactor": 18.5}], "NH3*": [{"step": "NH3* + N* → NH2* + NH*", "rev-vdW-DF2": [-0.33, 0.78, 5.1, 6.3, 7.1], "r²SCAN+rVV10": [-0.29, 0.82, 4.7, 5.9, 6.8], "optB88-vdW": [-0.29, 0.83, 4.6, 5.9, 6.7], "RPBE": [-0.27, 0.97, 3.1, 4.6, 5.7], "bonds_at_the_saddle": "N–H 1.21 Å, N–H 1.41 Å", "log10_prefactor": 13.1}, {"step": "NH3* → NH2* + H*", "values": "as above"}, {"step": "NH3* + O* → NH2* + OH*", "rev-vdW-DF2": [-0.18, 1.0, 3.1, 4.7, 5.8], "r²SCAN+rVV10": [-0.21, 1.07, 2.3, 4.0, 5.3], "optB88-vdW": [-0.18, 0.99, 3.2, 4.7, 5.9], "RPBE": [-0.18, 0.9, 4.1, 5.5, 6.5], "bonds_at_the_saddle": "N–H 1.45 Å, H–O 1.12 Å", "log10_prefactor": 13.5}, {"step": "NH3* → NH3(g)", "rev-vdW-DF2": [1.35, 1.35, 1.7, 4.0, 5.6], "r²SCAN+rVV10": [1.48, 1.48, 0.3, 2.8, 4.6], "optB88-vdW": [1.33, 1.33, 1.9, 4.1, 5.7], "RPBE": [0.85, 0.85, 7.1, 8.4, 9.3], "log10_prefactor": 15.8}], "tmm*": [{"step": "tmm* → CH2C(CH)CH2* + H*", "rev-vdW-DF2": [-0.32, 0.62, 8.3, 9.2, 9.8], "r²SCAN+rVV10": [-0.43, 0.61, 8.4, 9.3, 9.9], "optB88-vdW": [-0.13, 7.3, 8.4, 9.1], "RPBE": [-0.06, 0.84, 6.0, 7.2, 8.1], "bonds_at_the_saddle": "C–H 1.66 Å", "log10_prefactor": 14.6}], "CO*": [{"step": "CO* → C* + O*", "rev-vdW-DF2": [-0.33, 0.89, 3.5, 5.1, 6.2], "r²SCAN+rVV10": [-0.4, 0.94, 3.0, 4.7, 5.9], "optB88-vdW": [-0.28, 0.9, 3.3, 5.0, 6.1], "RPBE": [-0.35, 0.93, 3.1, 4.8, 6.0], "bonds_at_the_saddle": "C–O 1.93 Å", "log10_prefactor": 13.0}, {"step": "CO* → CO(g)", "values": "as above"}]}, "the_precursor_alone": {"about": "One dose and purge of the precursor on the clean face at 400 °C, in rev-vdW-DF2's simulation.", "gases_given_off_less_taken_up_per_nm2": {"H2(g)": 14, "CO(g)": 14, "Ru(tmm)(CO)3(g)": -4.6, "CO2(g)": 0.017}, "left_on_each_nm2": {"C2*": 9.2}, "one_of_its_routes": "Ru(tmm)(CO)3(g) → Ru(s) + 3 CO(g) + 3 H2(g) + 2 C2*", "steps": [{"step": "Ru(tmm)(CO)3(g) → Ru(tmm)(CO)3*", "values": "as above"}, {"step": "Ru(tmm)(CO)3* → Ru(CO)3* + tmm*", "values": "as above"}, {"step": "Ru(CO)3* → Ru(CO)2* + CO*", "values": "as above"}, {"step": "tmm* → CH2C(CH)CH2* + H*", "values": "as above"}, {"step": "CH2C(CH)CH2* → CH2C(C)CH2* + H*", "values": "as above"}, {"step": "CH2C(C)CH2* → CH2C(C)CH* + H*", "values": "as above"}, {"step": "CH2C(C)CH* → CH2C(C)C* + H*", "values": "as above"}, {"step": "Ru(CO)2* → Ru(CO)* + CO*", "values": "as above"}, {"step": "CH2C(C)C* → CHC(C)C* + H*", "values": "as above"}, {"step": "CHC(C)C* → CCC* + CH*", "rev-vdW-DF2": [-0.85, 0.62, 7.1, 8.2, 9.0], "r²SCAN+rVV10": [-0.93, 0.63, 7.0, 8.1, 8.9], "optB88-vdW": [-0.82, 0.61, 7.2, 8.3, 9.1], "RPBE": [-0.79, 0.62, 7.2, 8.2, 9.0], "bonds_at_the_saddle": "C–C 2.02 Å", "log10_prefactor": 13.7}, {"step": "Ru(CO)* → Ru* + CO*", "values": "as above"}, {"step": "CCC* → C2* + C*", "values": "as above"}, {"step": "CO* → CO(g)", "times": "3", "values": "as above"}, {"step": "CH* → C* + H*", "rev-vdW-DF2": [-0.01, 0.87, 5.1, 6.5, 7.5], "r²SCAN+rVV10": [-0.07, 0.88, 5.0, 6.5, 7.5], "optB88-vdW": [0.03, 0.93, 4.4, 6.0, 7.1], "RPBE": [0.01, 0.92, 4.6, 6.1, 7.2], "bonds_at_the_saddle": "C–H 1.57 Å", "log10_prefactor": 14.2}, {"step": "2 C* → C2*", "values": "as above"}, {"step": "2 H* → H2*, with no saddle by assumption", "times": "3", "values": "as above"}, {"step": "H2* → H2(g)", "times": "3", "values": "as above"}, {"step": "Ru* → Ru(s)", "values": "as above"}]}, "by_thermodynamics": {"about": "Each reactant's most favourable overall reaction by itself or with the film, whatever its rate, among the calculated solids and this network's gases, by rev-vdW-DF2's free energy at 300 °C.", "Ru(tmm)(CO)3": {"reaction": "Ru(tmm)(CO)3(g) → Ru(s) + 4 C(s) + 3/2 CO2(g) + 3/2 CH4(g)", "electronic energy, and free energy at 200, 300 and 400 °C with each gas at 1 bar, in eV": {"rev-vdW-DF2": [-3.36, -4.34, -4.53, -4.72], "r²SCAN+rVV10": [-3.42, -4.4, -4.59, -4.78], "optB88-vdW": [-3.28, -4.26, -4.45, -4.64], "RPBE": [-2.65, -3.63, -3.83, -4.01]}, "agreement": "The functionals agree on the sign at 300 °C, where they differ by up to 0.76 eV, or 17% of its mean size."}, "NH3": {"reaction": "NH3(g) → 3/2 H2(g) + 1/2 N2(g)", "electronic energy, and free energy at 200, 300 and 400 °C with each gas at 1 bar, in eV": {"rev-vdW-DF2": [0.84, -0.01, -0.12, -0.24], "r²SCAN+rVV10": [0.99, 0.14, 0.03, -0.09], "optB88-vdW": [0.77, -0.08, -0.19, -0.31], "RPBE": [0.8, -0.05, -0.16, -0.28]}, "agreement": "The functionals disagree on the sign at 300 °C, where they differ by up to 0.22 eV, or 176% of its mean size."}}, "decomposition_in_the_gas": {"method": "Single points in Gaussian bases in our DFT code, on PBE0-D3(BJ) structures, for the single steps that a search with the learned potential OrbMol-v2 found likeliest. Saddles have transition-state theory's rates, and bonds that break without one a ceiling, from rejoining at every collision. The rates are for 10 Pa of the vapour in 100 Pa of N2, and are forward ones alone, so less is lost where the products rejoin. Surfaces, chains and routes of several steps aren't counted, and can be far faster. Against 5 measured rates of silanes' and aluminium alkyls' eliminations at high pressure, the rates were off by a mean factor of 18.1 in ωB97M-V, 19.8 in PBE0-D3(BJ) and 86.0 in r²SCAN-D4. As free-energy barriers, in ωB97M-V, 8 differences between them of over 0.2 eV (0.68 on average) were 29% off, and 100% had the right sign. So ωB97M-V missed our pass mark (tenfold, with differences under 50% off and 85% right in sign). No transition metal's rate was checked, nor the slowing at low pressure. These rates aren't in the simulation.", "Ru(tmm)(CO)3": {"fastest_at_400_°C": "Ru(tmm)(CO)3 → Ru(tmm)(CO)2 + CO", "log10 of a ceiling on the calculated channels' forward rate per second at 200, 300 and 400 °C": {"ωB97M-V": [-0.9, 2.5, 4.6], "PBE0-D3(BJ)": [-3.2, 0.6, 3.2], "r²SCAN-D4": [-3.7, 0.2, 2.9], "ωB97M(2)": [-2.6, 1.1, 3.6], "CCSD(T)": [-1.5, 2.0, 4.3]}}, "NH3": {"fastest_at_400_°C": "NH3 → NH2 + H", "log10 of a ceiling on the calculated channels' forward rate per second at 200, 300 and 400 °C": {"ωB97M-V": [-38.2, -29.6, -23.6], "PBE0-D3(BJ)": [-36.8, -28.6, -22.7], "r²SCAN-D4": [-36.3, -28.1, -22.3], "ωB97M(2)": [-38.4, -29.8, -23.8], "CCSD(T)": [-37.9, -29.4, -23.5]}}}}, "simulated_growth": {"about": "Simulated every 25 °C. Growth is the metal's atoms a nm² in the last cycle, and counts from 0.15. It's unlimited, as in chemical vapour deposition, if it's over 30 or if a dose of the precursor by itself still deposits over a quarter as much after 200 to 1,900 s of it, on the shared steps, which lack any traps or routes that this cycle's add. That deposit may then still be changing, by tenfold or more. What one reactant deposits otherwise is named at about that share, and etching is a net loss of the metal. Such rates assume an endless supply of gas. Self-limited growth needn't be saturated, since the cycle may clear the residues that stop a reactant by itself. A window is where growth is self-limited, the metal's share of the deposit is within 9 at.% of the film's, the precursor doesn't go on depositing with its residues, and no foreign solid is named. One is named only if it's favoured at the end of every dose (in unlimited growth, of the precursor's), among the elements and the incomplete set of compounds, nearly all binary, that were calculated. The face also has to hold over one atom a nm² of each of its foreign elements, even if only in whole ligands, so a solid may be favoured within a window too. Of several, the one that gains most for each of its atoms is named, though another may be more stable. All four functionals put every checked deposition from a halide, a carbonyl or RuO4 too far uphill, by about half of its enthalpy's mean size, so a lack of growth, or etching, may be false even where they agree.", "doubt": "In the model all sites are alike, and each fragment and top has the best place that was found, so on this face every site can act as the step's edge, and the terraces have no paths of their own. As the precursor lands, a ligand already lets go of much of its hold on the metal, so its binding includes that, and its first barriers aren't those of the whole molecule. Whether a search finds such a form is partly chance, and can make similar precursors' binding differ by over 2 eV. The precursor's carbon has no sink in the model's main runs, so any that stays shuts the face, and limits the growth by assumption. A lack of deposition by the precursor alone, or a window's upper end, is therefore no sign that it's stable. In the other limit, if its carbon can also become graphite with no barrier, which may be too easy, the precursor alone first goes on depositing at 125 °C in rev-vdW-DF2. Only bare C atoms and chains become graphite, so any other fragments can jam the face, and delay that by over 100 K.", "rev-vdW-DF2": {"outcomes": {"50 to 450 °C": "no growth of Ru, with solid C favoured", "475 °C": "self-limited growth, with solid C favoured", "500 to 650 °C": "self-limited growth"}, "°C": [100, 150, 200, 250, 300, 350, 400], "Ru in a cycle": [0, 0, 0, 0, 0, 0, 0.0065], "Ru from the precursor alone, with no sink for its carbon": [0.0051, 0, 0, 0, 0, 0, 0], "Ru from the precursor alone, if its residues can form solids, and its carbon graphite, with no barrier": [0.081, 6.2, 61, 980, 10000, 69000, 130000], "C left in broken ligands by its first dose": [15, 17, 17, 18, 18, 18, 18], "at_400_°C_where_the_cycles_give_no_growth": {"left_on_each_nm2": {"C2*": 9.2, "N*": 0.68}, "most_limiting_step": "C2H2* → C2H2(g), in the dose and purge of NH3. Its barrier on the bare face is 3.33 eV. Made ten times faster both ways, it raises the growth a few cycles later from 0.0065 to 0.021, the most of 33 tried that pile up no residue. Over the last 20 of 200 more cycles the mean growth is 0.022 with that haste, and 0.0065 without."}}, "r²SCAN+rVV10": {"outcomes": {"50 to 500 °C": "no growth of Ru, with solid C favoured", "525 °C": "self-limited growth, with solid C favoured", "550 to 650 °C": "self-limited growth"}, "°C": [100, 150, 200, 250, 300, 350, 400], "Ru in a cycle": [0, 0, 0, 0, 0, 0, 0], "Ru from the precursor alone, with no sink for its carbon": [0, 0, 0, 0, 0, 0, 0], "Ru from the precursor alone, if its residues can form solids, and its carbon graphite, with no barrier": [0.0097, 1.3, 17, 260, 3000, 24000, 130000], "C left in broken ligands by its first dose": [16, 16, 18, 18, 18, 19, 19], "at_400_°C_where_the_cycles_give_no_growth": {"left_on_each_nm2": {"C2*": 9.5, "N*": 1.1}, "most_limiting_step": "C2H2* → C2H2(g), in the dose and purge of NH3. Its barrier on the bare face is 3.65 eV. Made ten times faster both ways, it raises the growth a few cycles later from 0.0024 to 0.0082, the most of 34 tried that pile up no residue. Over the last 20 of 200 more cycles the mean growth is 0.0086 with that haste, and 0.0024 without."}}, "optB88-vdW": {"outcomes": {"50 to 425 °C": "no growth of Ru, with solid C favoured", "450 °C": "self-limited growth, with solid C favoured", "475 to 650 °C": "self-limited growth"}, "°C": [100, 150, 200, 250, 300, 350, 400], "Ru in a cycle": [0, 0, 0, 0, 0, 0, 0.02], "Ru from the precursor alone, with no sink for its carbon": [0, 0, 0, 0, 0, 0, 0], "Ru from the precursor alone, if its residues can form solids, and its carbon graphite, with no barrier": [0.013, 1.5, 19, 290, 3200, 24000, 130000], "C left in broken ligands by its first dose": [15, 15, 17, 18, 18, 18, 18], "at_400_°C_where_the_cycles_give_no_growth": {"left_on_each_nm2": {"C2*": 8.9, "N*": 0.7}, "most_limiting_step": "C2* → 2 C*, in the dose and purge of NH3. Its barrier on the bare face is 1.71 eV. Made ten times faster both ways, it raises the growth a few cycles later from 0.02 to 0.24, the most of 34 tried that pile up no residue. Over the last 20 of 200 more cycles the mean growth is 0.24 with that haste, and 0.02 without."}}, "RPBE": {"outcomes": {"50 to 375 °C": "no growth of Ru, with solid C favoured", "400 °C": "no growth of Ru", "425 to 650 °C": "self-limited growth"}, "°C": [100, 150, 200, 250, 300, 350, 400], "Ru in a cycle": [0, 0, 0, 0, 0, 0, 0.12], "Ru from the precursor alone, with no sink for its carbon": [0.0084, 0, 0, 0, 0, 0, 0], "Ru from the precursor alone, if its residues can form solids, and its carbon graphite, with no barrier": [0.052, 3.6, 35, 420, 4200, 29000, 130000], "C left in broken ligands by its first dose": [12, 13, 15, 15, 14, 14, 13], "at_400_°C_where_the_cycles_give_no_growth": {"left_on_each_nm2": {"C2*": 5.8, "N*": 0.79, "Ru*": 0.073}}}, "rev-vdW-DF2, if every adsorbate crowds every other": {"50 to 650 °C": "no growth of Ru, with solid C favoured"}}, "one_simulated_cycle": {"about": "Cycle 4 of rev-vdW-DF2's simulation at 475 °C, on each nm². Only the largest amounts are given.", "doses": [{"dose": "Ru(tmm)(CO)3", "gases_given_off_less_taken_up": {"CO(g)": 1.3, "H2(g)": 1.3, "Ru(tmm)(CO)3(g)": -0.43, "N2(g)": 0.035}, "left_after_its_purge": {"C2*": 9.2, "N*": 0.057, "Ru*": 0.051}}, {"dose": "NH3", "gases_given_off_less_taken_up": {"H2(g)": 1800000, "NH3(g)": -1200000, "N2(g)": 610000, "HCN(g)": 1.6, "C2H2(g)": 0.036}, "left_after_its_purge": {"C2*": 8.3, "N*": 0.13, "Ru*": 0.051}}]}, "simulated_window_up_to_400_°C": {"rev-vdW-DF2": "none", "r²SCAN+rVV10": "none", "optB88-vdW": "none", "RPBE": "none", "agreement": "No functional has one.", "rev-vdW-DF2, if every adsorbate crowds every other": "none"}}